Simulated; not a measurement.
{"formula": "Mn3Ta2O8", "space_group": "I4_1/a", "property": "the gap in a hybrid made for molecules, with unscreened exchange at long range", "method": {"name": "a long-range corrected hybrid, starting from the crystal as relaxed in r²SCAN+U (U = 1.7 eV on Mn)", "program": "dft", "settings": {"hybrid": "CAM-B3LYP"}, "run_in": "CAM-B3LYP", "as_run": ["The DFT code calculated the crystal as relaxed in r²SCAN+U, with no atom moved and in its magnetic order, in CAM-B3LYP, which has 19% exact exchange at short range and 65% at long range, with parameters fitted to molecules."], "in_general": "CAM-B3LYP (Yanai et al., 2004) and LC-ωPBE (Vydrov and Scuseria, 2006) lack a crystal's screening. Spin–orbit coupling and zero-point motion are left out. Allowing for those, in our tests CAM-B3LYP's gaps were 1 to 3 eV too wide in semiconductors and main-group oxides, and LC-ωPBE's 4 to 5, reaching 5 and 7 with partly filled d shells. CAM-B3LYP was within about 1 eV in alkali halides and alkaline-earth fluorides. The DFT code gives the levels and the moments. Our own scripts find the band edges, taking levels between the k-mesh's points from a like hybrid of shorter range."}, "notes": ["The DFT code calculated the crystal as relaxed in r²SCAN+U, with no atom moved and in its magnetic order, in CAM-B3LYP, which has 19% exact exchange at short range and 65% at long range, with parameters fitted to molecules."], "values": {"band_gap_by_CAM-B3LYP_in_eV": 6.95}, "structure": {"origin_choice": 2, "cell": {"a": 11.274, "c": 9.83}, "sites": [["Mn", "4a", 0, 0.25, 0.125], ["Mn", "4b", 0, 0.25, 0.625], ["Mn", "16f", 0.1156, 0.0443, 0.4065], ["Ta", "16f", 0.0762, 0.0549, 0.8705], ["O", "16f", 0.0374, 0.3968, 0.0194], ["O", "16f", 0.0504, 0.3785, 0.466], ["O", "16f", 0.062, 0.4472, 0.7534], ["O", "16f", 0.1777, 0.4609, 0.2454]], "relaxed_in": "r²SCAN+U (U = 1.7 eV on Mn)", "starting_structure": "a measured one from the Crystallography Open Database"}, "notes_on_the_results": {"notes": ["Band gap (CAM-B3LYP): 6.95 eV, indirect, from the zone-boundary point k = (0.5, 0.5, 0.5) to Γ. The least direct gap is 6.98 eV, at Γ. r²SCAN+U's own gap is 2.91 eV, and its least direct gap is 2.93 eV. Here k is in the reciprocal axes of the conventional cell.", "Moments in CAM-B3LYP: Mn1 3.99 (3.96 before), Mn2 4.31 (4.30 before), Mn3 4.08 (4.07 before) μB, with a net moment of 0.00 μB per formula unit."]}, "run_times": {"this_calculation": ["CAM-B3LYP single point (52 atoms, 16 k-points, spin-polarised): 24 min on 16 vCPUs (AMD EPYC).", "The DFT code, double-range-separated hybrid single point with band energies (52 atoms, 16 k-points, bands at 2 k-points, spin-polarised): 19 min on 32 vCPUs (Intel Xeon).", "Together these used 17 vCPU-hours."]}}